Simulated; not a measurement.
{"step": "CO* → C* + O*", "face": "CoSi₂(111)", "about": "Part of a network of reactions for the thermal atomic layer deposition of CoSi2 on itself. The slab was cut from the crystal at rev-vdW-DF2's lattice (a = 5.349 Å), and is 10.7 Å thick, with its lowest 50% of atoms held and Si outermost. In rev-vdW-DF2 it had the lowest surface energy of 18 endings of 9 low-index faces that aren't polar, each in its smallest cell, at chemical potentials midway between those of the film's equilibria with its two neighbouring solids. In rev-vdW-DF2's tests of this slab with Cl, CO and an adatom, a finer k-mesh than the energies' moved an energy of adsorption by up to 0.02 eV (1.6%), a wider cell (where the site was the same) by 0.01 eV (1.2%), and more held layers by 0.09 eV (7.5%), where the percentages are of those energies' mean size.", "method": "Plane-wave PAW DFT in our DFT code. rev-vdW-DF2 made the structures and vibrations, from starts that learned potentials proposed, and r²SCAN+rVV10, optB88-vdW and RPBE are single points on those structures. optB88-vdW is close kin to rev-vdW-DF2, so their agreement shows little, and RPBE has no dispersion, so it binds large fragments too weakly. A star marks what is adsorbed. Each fragment is alone in its cell on a clean face, where a film that grows is crowded and rough. Energies are electronic, with no zero-point energy unless they say so. The slab is Co36Si72, with its lowest 54 atoms held, in a cell of 1.12 nm² by 27.5 Å, with a dipole correction. Its k-mesh is 2×2 shifted for structures and 3×3 shifted for energies, which are extrapolated from a Gaussian smearing of 0.2 eV. Each energy had a search for lower electronic states. rev-vdW-DF2's also tested for a magnet, and the other methods have spin only where it found one. Wavenumbers are with the slab held still, so by the reduced mass the stretch of a bond to one of its atoms is too low, by up to about half where that atom is much the lighter. Reactants and products are each at their lowest found, and apart, from runs that aren't among those timed here. Free molecules and solids were relaxed in rev-vdW-DF2 too, in cells and meshes of their own, and each method has one cutoff for them and the slab. Atoms count as bonded within 1.22 times the sum of their covalent radii plus 0.1 Å, and hollows of different stacking aren't told apart.", "search": "The learned potential PET-MAD began 18 scans and 40 guesses with the bonds half made, and refined the lowest, which it also tried at 24 other places. Another learned potential climbed from 32 copies of the lowest tops. DFT tried 1 of the lowest paths, and a lower one may exist. Moves between sites and conformers are taken to be faster than the step. One calculator jumped between all these structures, which is the likely cause of any warning on its trajectory's energy.", "known_errors": ["Against 15 barriers of small molecules on Ru, Rh, Ir and NiAl, derived from measurements (three are those of functionals that match molecular beams, one of them RPBE), the mean absolute error was 0.41 eV (46% of the mean size) in rev-vdW-DF2, 0.50 (55%) in r²SCAN+rVV10, 0.35 (39%) in optB88-vdW and 0.16 (18%) in RPBE. On average rev-vdW-DF2 put the 7 from the gas 0.56 eV (77%) too low, the 5 splittings on the surface 0.29 eV (31%) too low and the 3 recombinations 0.28 eV (22%) too high. In rev-vdW-DF2, 29 differences between them of over 0.2 eV (0.87 on average) were 58% off, and 86% had the right sign. So rev-vdW-DF2 missed our pass mark (0.2 eV and 25%, with differences under 50% off and 85% right in sign). RPBE met it. Trends between faces are barely tested. No measured case had a halogen, a precursor or a large ligand, or was on Mo or a silicide.", "A random 162 steps were searched again on PET-MAD alone, about three times as hard and from another seed. In rev-vdW-DF2 its top was over 0.1 eV lower (about 14% of a typical barrier) in 24, and that much higher in 11. Only 10 of the lower ones were converged saddles that lead to the products, and those were at most 0.5 eV lower.", "As a test of the program alone, VASP made r²SCAN+rVV10 single points on the same structures for 1099 steps of smaller fragments without spin. Its barriers differed from our DFT code's by a mean 0.004 eV (0.6% of their mean size), and by at most 0.03."], "outcome": "The top is a saddle that was converged on DFT's forces, with a negative curvature along its mode. DFT relaxations from its two sides gave the structures before and after it. Those could stop at 0.05 eV/Å, so either may be a shelf and no true minimum.", "top_above_the_reactants_eV": {"rev-vdW-DF2": 2.15, "r²SCAN+rVV10": 2.27, "optB88-vdW": 2.08, "RPBE": 2.54, "range": "0.46 eV, 20% of their mean size (0.19 eV without RPBE)"}, "top_above_the_free_molecule_eV": {"rev-vdW-DF2": 0.62, "r²SCAN+rVV10": 0.52, "optB88-vdW": 0.63, "RPBE": 1.38, "range": "0.86 eV, 109% of their mean size (0.11 eV without RPBE)", "signs": "agree"}, "reaction_energy_eV": {"rev-vdW-DF2": 1.48, "r²SCAN+rVV10": 1.55, "optB88-vdW": 1.4, "RPBE": 1.83, "range": "0.43 eV, 27% of their mean size (0.15 eV without RPBE)", "signs": "agree"}, "rates": {"about": "By transition-state theory, at kT/h over the highest in free energy of the top and the two sides, with no tunnelling, diffusion or count of equivalent paths. Where two fragments meet, a constant is per site, and is to be multiplied by both coverages. The adsorbate's atoms vibrate harmonically on a rigid slab, with imaginary modes and those under 50 cm⁻¹ raised to that, which understates the entropy of what is loosely bound.", "°C": [200, 300, 400], "forward": {"rev-vdW-DF2_zero_point_change_to_the_top_eV": -0.05, "rev-vdW-DF2_prefactor_over_the_top_at_300_°C_per_s": "7.0e+11", "log10_rate_constant_per_s": {"rev-vdW-DF2": [-10.5, -6.6, -3.9], "r²SCAN+rVV10": [-11.8, -7.7, -4.8], "optB88-vdW": [-9.8, -6.0, -3.3], "RPBE": [-14.7, -10.0, -6.8], "range": [4.9, 4.0, 3.5], "range_without_RPBE": [2.0, 1.7, 1.5]}}, "backward": {"rev-vdW-DF2_zero_point_change_to_the_top_eV": -0.02, "rev-vdW-DF2_prefactor_over_the_top_at_300_°C_per_s": "4.9e+12", "log10_rate_constant_per_s": {"rev-vdW-DF2": [5.8, 7.0, 7.9], "r²SCAN+rVV10": [5.3, 6.6, 7.5], "optB88-vdW": [5.7, 6.9, 7.8], "RPBE": [5.4, 6.7, 7.6], "range": [0.5, 0.4, 0.4], "range_without_RPBE": [0.5, 0.4, 0.4]}}, "from_the_gas": {"about": "Of an ideal gas that is trapped at every collision, and then either leaves or takes this step, on 15 sites a nm².", "collisions_per_site_and_s_at_10_Pa": [15000.0, 14000.0, 13000.0], "log10_chance_per_collision": {"rev-vdW-DF2": [-11.0, -9.7, -8.8], "r²SCAN+rVV10": [-9.9, -8.9, -8.1], "optB88-vdW": [-11.1, -9.8, -8.9], "RPBE": [-19.0, -16.4, -14.5], "range": [9.1, 7.5, 6.4], "range_without_RPBE": [1.2, 0.9, 0.8]}}}, "in_rev-vdW-DF2": {"apart": {"CO*": "C to 1 Co", "C*": "C to 2 Co and 2 Si", "O*": "O to 1 Co and 1 Si"}, "along_the_path": {"before": {"eV_against_the_top_on_the_structures_mesh": -0.38, "parting_C1–O2_Å": 1.42, "bonded": "C to 2 Co and 2 Si; O to 1 Co and 1 Si"}, "top": {"eV_against_the_top_on_the_structures_mesh": 0.0, "parting_C1–O2_Å": 1.89, "bonded": "C to 2 Co and 2 Si; O to 1 Co and 1 Si"}, "after": {"eV_against_the_top_on_the_structures_mesh": -0.51, "parting_C1–O2_Å": 2.77, "bonded": "C to 2 Co and 2 Si; O to 1 Co and 1 Si"}}, "at_the_top": {"bonds_to_the_slab_Å": {"C1–Si(s)": [1.83, 1.9], "C1–Co(s)": [1.85, 1.94], "O2–Si(s)": [1.68], "O2–Co(s)": [2.03]}, "bader_charge_e": -2.63, "bader_charges_e": {"C1": -1.44, "O2": -1.19}, "work_function_eV": {"clean": 5.15, "with_it": 5.09}, "d_band_centre_of_the_bonded_atoms_when_clean_eV": -1.26, "largest_move_of_a_slab_atom_Å": 0.86, "wavenumbers_cm-1": "355i 302 321 575 622 758", "structure_Å": "C1 0.00 0.00 -0.07; O2 0.19 -1.52 1.04; Si(s) 1.16 -0.46 -1.51; Co(s) -0.99 -1.47 -0.62; Co(s) 0.94 1.64 -0.49; Si(s) -1.13 1.30 0.55; Si(s) 1.24 -2.55 0.22"}}, "notes": ["No barrier was sought between the gas and its adsorbed state."], "notes_on_the_results": {"doubts": ["C* moves an atom of the slab by 1.04 Å, so it doesn't simply lie on the face as that was cut.", "The top moves an atom of the slab by 0.86 Å, so it doesn't simply lie on the face as that was cut."]}, "run_times": ["a search for a fragment's poses with the learned potential PET-MAD (110 atoms): 304 s on 16 vCPUs (AMD EPYC).", "a search for a step's saddles with the learned potential PET-MAD (110 atoms): 1,454 s on 16 vCPUs (AMD EPYC).", "rev-vdW-DF2 search for a saddle and its ends in our DFT code, with the learned potential PET-MAD choosing the steps (110 atoms): 498 s on 16 vCPUs (AMD EPYC).", "rev-vdW-DF2 relaxation of a slab in our DFT code (108 atoms): 32 s on 16 vCPUs (AMD EPYC).", "rev-vdW-DF2 single point on a slab in our DFT code, with a search for lower electronic states, 3 runs (108 to 110 atoms): 19 to 428 s each on 16 vCPUs (AMD EPYC).", "r²SCAN+rVV10 single point on a slab in our DFT code, with a search for lower electronic states, 2 runs (108 to 110 atoms): 115 to 248 s each on 16 vCPUs (AMD EPYC).", "optB88-vdW single point on a slab in our DFT code, with a search for lower electronic states, 2 runs (108 to 110 atoms): 45 to 80 s each on 16 vCPUs (AMD EPYC).", "RPBE single point on a slab in our DFT code, with a search for lower electronic states, 2 runs (108 to 110 atoms): 34 to 58 s each on 16 vCPUs (AMD EPYC).", "searches for saddles and their ends with a learned potential, and not DFT (110 atoms): 16 s on one shared H100.", "rev-vdW-DF2 force constants of an adsorbate by finite differences in our DFT code (110 atoms): 262 s on 16 vCPUs (AMD EPYC)."]}